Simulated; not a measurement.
{"series": "Ni in conducting carbides, on a metal's site", "what_changes": "the host", "about": "These values are gathered from the members' own records, and the series may have further members that aren't given here. A pair of members is compared in the methods that have both. The methods disagree on it if two put it in opposite orders, each by more than any stated margin, and it's otherwise too close to tell if one is within that margin. Signs are counted likewise. A percentage is null where the mean size is within the margin. Agreement between methods doesn't show that they're right.", "quantities": [{"quantity": "the solution energy from the guest's element, with the replaced atom going to its own pure element, in eV", "methods_and_checks": [{"for": ["TiC (Ti site)", "Ti₂AlC (Al site)", "Ti₂AlC (Ti site)", "V₂AlC (Al site)", "V₂AlC (V site)", "ZrC (Zr site)", "NbC (Nb site)", "Mo₂C (Mo site)", "hexagonal MoC (Mo site)", "HfC (Hf site)", "TaC (Ta site)", "Ta₂AlC (Al site)", "Ta₂AlC (Ta site)", "Ta₂C (Ta site)", "WC (W site)", "W₂C (W site)"], "about": "Calculated in the DFT code at 0 K, at r²SCAN's structures, which began from a learned potential's search. The other methods are single points. These solution energies haven't been checked against measurements."}, {"for": ["VC (V site)"], "about": "The other methods are single points. These solution energies haven't been checked against measurements."}], "members": [{"member": "TiC (Ti site)", "r²SCAN": 4.93, "PBEsol": 4.8, "RPBE": 4.62, "optB86b-vdW": 4.77}, {"member": "Ti₂AlC (Al site)", "r²SCAN": 1.62, "PBEsol": 1.54, "RPBE": 1.35, "optB86b-vdW": 1.47}, {"member": "Ti₂AlC (Ti site)", "r²SCAN": 2.68, "PBEsol": 2.46, "optB86b-vdW": 2.45}, {"member": "VC (V site)"}, {"member": "V₂AlC (Al site)", "r²SCAN": 0.9, "PBEsol": 0.76, "RPBE": 0.65, "optB86b-vdW": 0.74}, {"member": "V₂AlC (V site)", "r²SCAN": 1.79, "PBEsol": 1.78, "RPBE": 1.69, "optB86b-vdW": 1.73}, {"member": "ZrC (Zr site)", "r²SCAN": 6.21, "PBEsol": 6.09, "RPBE": 5.75, "optB86b-vdW": 5.98}, {"member": "NbC (Nb site)", "note": "Its own record lists a doubt.", "r²SCAN": 3.92, "PBEsol": 4.06, "RPBE": 3.73, "optB86b-vdW": 3.95}, {"member": "Mo₂C (Mo site)", "r²SCAN": 1.14, "PBEsol": 1.18, "RPBE": 1.09, "optB86b-vdW": 1.13}, {"member": "hexagonal MoC (Mo site)", "r²SCAN": 3.18, "PBEsol": 3.05, "RPBE": 2.9, "optB86b-vdW": 3.02}, {"member": "HfC (Hf site)", "r²SCAN": 6.11, "PBEsol": 6.0, "RPBE": 5.68, "optB86b-vdW": 5.89}, {"member": "TaC (Ta site)", "r²SCAN": 3.54, "PBEsol": 3.81, "RPBE": 3.43, "optB86b-vdW": 3.66}, {"member": "Ta₂AlC (Al site)", "r²SCAN": 0.98, "PBEsol": 0.89, "RPBE": 0.7, "optB86b-vdW": 0.83}, {"member": "Ta₂AlC (Ta site)", "PBEsol": 2.24, "RPBE": 2.04, "optB86b-vdW": 2.14}, {"member": "Ta₂C (Ta site)", "r²SCAN": 2.96, "PBEsol": 2.77, "RPBE": 2.68, "optB86b-vdW": 2.73}, {"member": "WC (W site)", "r²SCAN": 3.52, "PBEsol": 3.46, "RPBE": 3.26, "optB86b-vdW": 3.41}, {"member": "W₂C (W site)", "r²SCAN": 0.58, "PBEsol": 0.7, "RPBE": 0.57, "optB86b-vdW": 0.63}]}, {"quantity": "the migration barrier of the guest and a vacancy as a pair, along the easiest direction, in eV"}, {"quantity": "the activation energy at a fixed concentration of vacancies, in eV", "methods_and_checks": [{"for": ["Ti₂AlC (Al site)", "V₂AlC (Al site)", "ZrC (Zr site)", "NbC (Nb site)", "Mo₂C (Mo site)", "hexagonal MoC (Mo site)", "HfC (Hf site)", "TaC (Ta site)", "Ta₂AlC (Al site)", "Ta₂C (Ta site)", "WC (W site)", "W₂C (W site)"], "about": "Calculated in the DFT code at 0 K, at r²SCAN's structures, which began from a learned potential's search. The other methods are single points. In compounds, activation energies were on average 51% off the measured ones, and 9 of 10 were too high. That misses our mark for the values."}, {"for": ["VC (V site)"], "about": "The other methods are single points. In compounds, activation energies were on average 51% off the measured ones, and 9 of 10 were too high. That misses our mark for the values."}], "members": [{"member": "Ti₂AlC (Al site)", "note": "Its own record lists a doubt.", "r²SCAN": 0.73, "PBEsol": 0.69, "RPBE": 0.67, "optB86b-vdW": 0.66}, {"member": "VC (V site)"}, {"member": "V₂AlC (Al site)", "r²SCAN": 1.0, "PBEsol": 0.98, "RPBE": 0.9, "optB86b-vdW": 0.91}, {"member": "ZrC (Zr site)", "note": "Its own record lists a doubt.", "r²SCAN": 2.14}, {"member": "NbC (Nb site)", "note": "Its own record lists a doubt.", "r²SCAN": 3.56, "PBEsol": 3.89, "RPBE": 3.54, "optB86b-vdW": 3.76}, {"member": "Mo₂C (Mo site)", "note": "Its own record lists a doubt.", "r²SCAN": 2.4, "PBEsol": 2.41, "RPBE": 2.41, "optB86b-vdW": 2.31}, {"member": "hexagonal MoC (Mo site)", "r²SCAN": 2.23, "PBEsol": 2.56, "RPBE": 2.29, "optB86b-vdW": 2.45}, {"member": "HfC (Hf site)", "note": "Its own record lists a doubt.", "r²SCAN": 2.44}, {"member": "TaC (Ta site)", "note": "Its own record lists a doubt.", "r²SCAN": 3.88, "PBEsol": 4.1, "RPBE": 3.78, "optB86b-vdW": 3.96}, {"member": "Ta₂AlC (Al site)", "note": "Its own record lists a doubt.", "r²SCAN": 0.82, "PBEsol": 0.81, "RPBE": 0.77, "optB86b-vdW": 0.79}, {"member": "Ta₂C (Ta site)", "r²SCAN": 2.41, "PBEsol": 2.43, "RPBE": 2.35, "optB86b-vdW": 2.37}, {"member": "WC (W site)", "r²SCAN": 2.83, "PBEsol": 3.02, "RPBE": 2.8, "optB86b-vdW": 2.91}, {"member": "W₂C (W site)", "r²SCAN": 2.53, "PBEsol": 2.55, "RPBE": 2.53, "optB86b-vdW": 2.47}]}, {"quantity": "the binding energy of the lowest pair of the guest and a vacancy, positive where they attract, in eV"}]}